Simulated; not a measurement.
{"series": "Permittivity and gap: perovskite ATiO₃, as a (001) film at 0% biaxial strain", "what_changes": "A", "about": "These values are gathered from the members' own records, and the series may have further members that aren't given here. A pair of members is compared in the methods that have both. The methods disagree on it if two put it in opposite orders, each by more than any stated margin, and it's otherwise too close to tell if one is within that margin. Signs are counted likewise. A percentage is null where the mean size is within the margin. Agreement between methods doesn't show that they're right.", "quantities": [{"quantity": "1000 over the static permittivity normal to the film", "methods_and_checks": [{"for": ["Ba", "Pb"], "about": "DFT in VASP at 0 K, in small ordered cells, from structures that the learned potential PET-MAD proposed. Each functional has its own relaxations. A ferroelectric cell's permittivity is that of one frozen domain. So a dopant or strain that makes it more polar can lower it here, and yet raise it at room temperature, by bringing the Curie point nearer. No such permittivity has a check against measurements. Of the checks against measurements that bear on such cells, r²SCAN+rVV10 passed 2 and missed 3, as the members' records say."}, {"for": ["Ca"], "about": "DFT in VASP at 0 K, in small ordered cells, from structures that the learned potential PET-MAD proposed. Each functional has its own relaxations. A ferroelectric cell's permittivity is that of one frozen domain. So a dopant or strain that makes it more polar can lower it here, and yet raise it at room temperature, by bringing the Curie point nearer. No such permittivity has a check against measurements. Of the checks against measurements that bear on such cells, r²SCAN+rVV10 passed 2 and missed 3, as the members' records say. Undoped CaTiO₃'s permittivity in r²SCAN+rVV10 is about 290 to 590 along its axes, against a measured 170 at room temperature (quoted by Železný and others)."}, {"for": ["Sr"], "about": "DFT in VASP at 0 K, in small ordered cells, from structures that the learned potential PET-MAD proposed. Each functional has its own relaxations. A ferroelectric cell's permittivity is that of one frozen domain. So a dopant or strain that makes it more polar can lower it here, and yet raise it at room temperature, by bringing the Curie point nearer. No such permittivity has a check against measurements. Of the checks against measurements that bear on such cells, r²SCAN+rVV10 passed 2 and missed 3, as the members' records say. Undoped SrTiO₃ is slightly ferroelectric here in r²SCAN+rVV10 and PBEsol, but not in the LDA, so a change that undoes this can raise its permittivity. The real crystal isn't polar even when cold, because of its ions' quantum motion, which is left out here."}], "members": [{"member": "Ba", "note": "By formal charges, its ions' shifts give a polarisation in µC/cm² of 23.3 in r²SCAN+rVV10, 22.7 in PBEsol and 17.6 in the LDA. Its own record lists a doubt.", "r²SCAN+rVV10": 20.6, "PBEsol": 18.0, "LDA": 11.0}, {"member": "Ca", "note": "Its own record lists a doubt.", "r²SCAN+rVV10": 2.0, "PBEsol": 0.7, "LDA": 5.0}, {"member": "Pb", "note": "By formal charges, its ions' shifts give a polarisation in µC/cm² of 44.8 in r²SCAN+rVV10, 45.7 in PBEsol and 40.3 in the LDA. Its own record lists a doubt.", "r²SCAN+rVV10": 2.5, "PBEsol": 3.0, "LDA": 0.7}, {"member": "Sr", "note": "By formal charges, its ions' shifts give a polarisation in µC/cm² of 9.3 in r²SCAN+rVV10, 13.9 in PBEsol and 2.3 in the LDA. Its own record lists a doubt.", "PBEsol": 3.6, "LDA": 1.7}]}, {"quantity": "1000 over the mean static permittivity", "methods_and_checks": [{"for": ["Ba", "Pb"], "about": "DFT in VASP at 0 K, in small ordered cells, from structures that the learned potential PET-MAD proposed. Each functional has its own relaxations. A ferroelectric cell's permittivity is that of one frozen domain. So a dopant or strain that makes it more polar can lower it here, and yet raise it at room temperature, by bringing the Curie point nearer. No such permittivity has a check against measurements. Of the checks against measurements that bear on such cells, r²SCAN+rVV10 passed 2 and missed 3, as the members' records say."}, {"for": ["Ca"], "about": "DFT in VASP at 0 K, in small ordered cells, from structures that the learned potential PET-MAD proposed. Each functional has its own relaxations. A ferroelectric cell's permittivity is that of one frozen domain. So a dopant or strain that makes it more polar can lower it here, and yet raise it at room temperature, by bringing the Curie point nearer. No such permittivity has a check against measurements. Of the checks against measurements that bear on such cells, r²SCAN+rVV10 passed 2 and missed 3, as the members' records say. Undoped CaTiO₃'s permittivity in r²SCAN+rVV10 is about 290 to 590 along its axes, against a measured 170 at room temperature (quoted by Železný and others)."}, {"for": ["Sr"], "about": "DFT in VASP at 0 K, in small ordered cells, from structures that the learned potential PET-MAD proposed. Each functional has its own relaxations. A ferroelectric cell's permittivity is that of one frozen domain. So a dopant or strain that makes it more polar can lower it here, and yet raise it at room temperature, by bringing the Curie point nearer. No such permittivity has a check against measurements. Of the checks against measurements that bear on such cells, r²SCAN+rVV10 passed 2 and missed 3, as the members' records say. Undoped SrTiO₃ is slightly ferroelectric here in r²SCAN+rVV10 and PBEsol, but not in the LDA, so a change that undoes this can raise its permittivity. The real crystal isn't polar even when cold, because of its ions' quantum motion, which is left out here."}], "members": [{"member": "Ba", "note": "By formal charges, its ions' shifts give a polarisation in µC/cm² of 23.3 in r²SCAN+rVV10, 22.7 in PBEsol and 17.6 in the LDA. Its own record lists a doubt.", "r²SCAN+rVV10": 20.3, "PBEsol": 17.7, "LDA": 11.1}, {"member": "Ca", "note": "Its own record lists a doubt.", "r²SCAN+rVV10": 2.3, "PBEsol": 0.9, "LDA": 5.2}, {"member": "Pb", "note": "By formal charges, its ions' shifts give a polarisation in µC/cm² of 44.8 in r²SCAN+rVV10, 45.7 in PBEsol and 40.3 in the LDA. Its own record lists a doubt.", "r²SCAN+rVV10": 3.0, "PBEsol": 3.5}, {"member": "Sr", "note": "By formal charges, its ions' shifts give a polarisation in µC/cm² of 9.3 in r²SCAN+rVV10, 13.9 in PBEsol and 2.3 in the LDA. Its own record lists a doubt.", "r²SCAN+rVV10": 2.1, "PBEsol": 4.0, "LDA": 0.5}]}, {"quantity": "the permittivity between fields of ±1 MV/cm normal to the film", "methods_and_checks": ["DFT in VASP at 0 K, in small ordered cells, from structures that the learned potential PET-MAD proposed. Each functional has its own relaxations. Of the checks against measurements that bear on such cells, r²SCAN+rVV10 passed none and missed 1, as the members' records say."], "members": [{"member": "Ba", "note": "The field switches it in the LDA. Its own record lists a doubt.", "r²SCAN+rVV10": 52.3, "PBEsol": 64.9, "LDA": 260.0}, {"member": "Ca", "note": "Its own record lists a doubt.", "r²SCAN+rVV10": 189.0, "PBEsol": 206.0, "LDA": 145.0}, {"member": "Pb", "note": "Its own record lists a doubt.", "r²SCAN+rVV10": 297.0, "PBEsol": 267.0, "LDA": 429.0}, {"member": "Sr", "note": "The field switches it in r²SCAN+rVV10 and PBEsol. Its own record lists a doubt.", "r²SCAN+rVV10": 247.0, "PBEsol": 258.0, "LDA": 247.0}], "agreement": {"margin": 8.0, "all methods": {"on_each_member's_sign": {"agree": 4, "disagree": 0}, "on_each_pair's_order": {"agree": 4, "disagree": 2}}, "PBEsol against r²SCAN+rVV10": {"on_each_member's_sign": {"agree": 4, "disagree": 0}, "on_each_pair's_order": {"agree": 6, "disagree": 0}, "mean_difference": 2.65, "mean_absolute_difference_as_percent_of_the_mean_size": 9.0, "mean_absolute_difference_in_changes_between_members_as_percent_of_their_mean_size": 18.0}, "LDA against r²SCAN+rVV10": {"on_each_member's_sign": {"agree": 4, "disagree": 0}, "on_each_pair's_order": {"agree": 4, "disagree": 2}, "mean_difference": 73.9, "mean_absolute_difference_as_percent_of_the_mean_size": 48.9, "mean_absolute_difference_in_changes_between_members_as_percent_of_their_mean_size": 112.0}}}, {"quantity": "the gap, in eV", "methods_and_checks": ["DFT in VASP at 0 K, in small ordered cells, from structures that the learned potential PET-MAD proposed. Each functional has its own relaxations, but for the hybrids and any G₀W₀, which are on the r²SCAN+rVV10 structures. Of the checks against measurements that bear on such cells, HSE06 passed 1 and missed none, as the members' records say."], "members": [{"member": "Ba", "note": "Its own record lists a doubt.", "r²SCAN+rVV10": 2.75, "PBEsol": 2.31, "LDA": 2.13, "HSE06": 3.86, "dielectric-dependent hybrid": 3.87}, {"member": "Ca", "note": "Its own record lists a doubt.", "r²SCAN+rVV10": 2.84, "PBEsol": 2.42, "LDA": 2.42, "HSE06": 3.97, "dielectric-dependent hybrid": 3.87}, {"member": "Pb", "note": "Its own record lists a doubt.", "r²SCAN+rVV10": 2.26, "PBEsol": 1.91, "LDA": 1.71, "HSE06": 3.12, "dielectric-dependent hybrid": 2.95}, {"member": "Sr", "note": "Its own record lists a doubt.", "r²SCAN+rVV10": 2.4, "PBEsol": 2.12, "LDA": 1.96, "HSE06": 3.51, "dielectric-dependent hybrid": 3.44}], "agreement": {"margin": 0.02, "all methods": {"on_each_member's_sign": {"agree": 4, "disagree": 0}, "on_each_pair's_order": {"agree": 5, "disagree": 0, "too_close_to_tell": 1}}, "PBEsol against r²SCAN+rVV10": {"on_each_member's_sign": {"agree": 4, "disagree": 0}, "on_each_pair's_order": {"agree": 6, "disagree": 0}, "mean_difference": -0.372, "mean_absolute_difference_as_percent_of_the_mean_size": 14.5, "mean_absolute_difference_in_changes_between_members_as_percent_of_their_mean_size": 26.3}, "LDA against r²SCAN+rVV10": {"on_each_member's_sign": {"agree": 4, "disagree": 0}, "on_each_pair's_order": {"agree": 6, "disagree": 0}, "mean_difference": -0.507, "mean_absolute_difference_as_percent_of_the_mean_size": 19.8, "mean_absolute_difference_in_changes_between_members_as_percent_of_their_mean_size": 34.0}, "HSE06 against r²SCAN+rVV10": {"on_each_member's_sign": {"agree": 4, "disagree": 0}, "on_each_pair's_order": {"agree": 6, "disagree": 0}, "mean_difference": 1.05, "mean_absolute_difference_as_percent_of_the_mean_size": 41.1, "mean_absolute_difference_in_changes_between_members_as_percent_of_their_mean_size": 38.8}, "dielectric-dependent hybrid against r²SCAN+rVV10": {"on_each_member's_sign": {"agree": 4, "disagree": 0}, "on_each_pair's_order": {"agree": 5, "disagree": 0, "too_close_to_tell": 1}, "mean_difference": 0.97, "mean_absolute_difference_as_percent_of_the_mean_size": 37.9, "mean_absolute_difference_in_changes_between_members_as_percent_of_their_mean_size": 62.2}}}]}